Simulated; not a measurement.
{"formula": "MnFeSb", "space_group": "F-43m", "property": "magnetocrystalline anisotropy and orbital moments", "method": {"name": "r²SCAN with spin–orbit coupling, by second variation with a local stand-in for r²SCAN's exchange–correlation kernel in the spins' response", "program": "dft", "known_error": "We haven't tested its orbital moments against measurements."}, "notes": ["Orbital moments are means over a site's atoms, within atomic spheres, in second variation, and positive where parallel to the atom's spin.", "The finest k-mesh has 729 points, with 43 empty bands and a smearing of 0.1 eV.", "The remaining notes are on the crystal's structure and ground state.", "r²SCAN puts the magnetic metals Cr, Fe and Co too low in energy beside many of their compounds, so one that has been made can seem unstable, most of all where that element is among its competing phases.", "r²SCAN can give a metal moments that are too large, or that the real one lacks, and can choose the wrong order.", "r²SCAN's large moments on Mn made several metals' volumes over 5% too large in our tests."], "structure": {"cell": {"a": 6.012}, "sites": [["Mn", "4a", 0, 0, 0], ["Fe", "4c", 0.25, 0.25, 0.25], ["Sb", "4b", 0.5, 0.5, 0.5]], "relaxed_in": "r²SCAN", "starting_structure": "a calculated one from the Open Quantum Materials Database"}, "values": {"anisotropy_constant_MJ_per_m3": null, "spin_magnetisation_T": 0.44, "orbital_moments_μB": {"spins along a": {"Mn": 0.017, "Fe": 0.125}}}, "ground_state": {"method": "r²SCAN", "program": "dft", "energy_above_hull_meV_per_atom": 169, "magnetic_order": "ferrimagnetic"}, "notes_on_the_results": {"notes": ["In the calculated order, spins are opposed in all of the Fe–Mn pairs at 2.60 Å. The real crystal's pattern can be another.", "Spin–orbit coupling is added to the collinear state by second variation. In r²SCAN the spin moments within atomic spheres are Mn 3.92, Fe −2.03 μB.", "The crystal and its order are cubic, so to second order in the coupling no direction is favoured. The fourth-order constant that is left isn't calculated. In a metal it is usually some hundredths of a MJ/m³, but can be much more where an atom has a large orbital moment.", "The remaining notes are on the crystal's structure and ground state.", "Another structure of this formula, one built by analogy in space group P4/nmm, lies 54 meV per atom below the crystal."]}, "run_times": {"this_property": ["r²SCAN single point with force-theorem magnetic anisotropy (3 atoms, 9×9×9 k-mesh, spin-polarised): 31 s on 4 vCPUs (Intel Xeon)."]}}